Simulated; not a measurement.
{"series": "On surfaces of HfF₄, a metal atom takes 2 Cl in exchange for the surface's halide", "what_changes": "the face or the site", "about": "These values are gathered from the members' own records, and the series may have further members that aren't given here. A pair of members is compared in the methods that have both. The methods disagree on it if two put it in opposite orders, each by more than any stated margin, and it's otherwise too close to tell if one is within that margin. Signs are counted likewise. A percentage is null where the mean size is within the margin. Agreement between methods doesn't show that they're right.", "quantities": [{"quantity": "the energy to take up the last ligand from its acid, in eV", "methods_and_checks": ["A model of a step in thermal atomic layer etching. Materials and reagents are varied systematically, so this pair needn't be a known or workable etch. Each value is the energy of its equation's right side less the left, so a large positive one is a very unfavourable step. What isn't in square brackets is a gas. Each gas is the one written molecule, though some would condense or form dimers, as those of Al and Ga do strongly. Plane-wave PAW DFT, with no zero-point terms. Learned potentials proposed the structures, r²SCAN+rVV10 converged them, and any other method is a single point on those. RPBE has no dispersion term, so can put a state that dispersion binds, as it does a large adsorbed molecule, far too high. This sort missed our check against the temperatures at which chlorosilanes and TiCl₄ begin to etch fluoride powders, which tests only an order. Over 17 cases, the energy of an atom's whole removal from one flat face in r²SCAN+rVV10 put 28 of 38 like pairs (74%) in the measured order, where the mark was 75% and chance gives 50%. Those cases rest on seven slabs, and no other ligand or sort of surface was tested. With two or more ligands on the atom, one search alone can miss a far lower form. "], "members": [{"member": "HfF₄(-111)", "note": "[Hf with 1 Cl] + HCl → [Hf with 2 Cl] + HF. This slab ends otherwise than ZrF₄'s of the same face, with two terminal F on the site for one, so their difference isn't the element's.", "HSE06-D3(BJ)": 0.11, "rev-vdW-DF2": 0.23, "RPBE": 0.34, "ωB97M-V": 0.21}, {"member": "HfF₄(100)", "note": "[Hf with 1 Cl] + HCl → [Hf with 2 Cl] + HF.", "r²SCAN+rVV10": 0.36, "rev-vdW-DF2": 0.4, "RPBE": 0.61, "ωB97M-V": 0.31}, {"member": "HfF₄(100) with one added HfF₄ unit", "note": "[Hf with 1 Cl] + HCl → [Hf with 2 Cl] + HF. It starts from a rebuilt surface, 0.09 eV below the prepared one in r²SCAN+rVV10, in which the Hf atom has 6 F as neighbours. HSE06-D3(BJ), rev-vdW-DF2 and above all RPBE put the prepared surface below the rebuilt one, which shifts their values wherever only one side is rebuilt. With 2 Cl, 1 of the surface's own F has gone to a new site, and that state's energy includes this, on which the methods can differ much.", "r²SCAN+rVV10": 0.39}, {"member": "amorphous HfF₄", "note": "[Hf with 1 Cl] + HCl → [Hf with 2 Cl] + HF. Its own record lists a doubt.", "r²SCAN+rVV10": 0.25, "HSE06-D3(BJ)": 0.15, "RPBE": 0.41, "ωB97M-V": 0.23}]}, {"quantity": "the energy for the atom to leave with its ligands, in eV", "methods_and_checks": ["A model of a step in thermal atomic layer etching. Materials and reagents are varied systematically, so this pair needn't be a known or workable etch. Each value is the energy of its equation's right side less the left, so a large positive one is a very unfavourable step. What isn't in square brackets is a gas. Each gas is the one written molecule, though some would condense or form dimers, as those of Al and Ga do strongly. Plane-wave PAW DFT, with no zero-point terms. Learned potentials proposed the structures, r²SCAN+rVV10 converged them, and any other method is a single point on those. RPBE has no dispersion term, so can put a state that dispersion binds, as it does a large adsorbed molecule, far too high. This sort missed our check against the temperatures at which chlorosilanes and TiCl₄ begin to etch fluoride powders, which tests only an order. Over 17 cases, the energy of an atom's whole removal from one flat face in r²SCAN+rVV10 put 28 of 38 like pairs (74%) in the measured order, where the mark was 75% and chance gives 50%. Those cases rest on seven slabs, and no other ligand or sort of surface was tested. With two or more ligands on the atom, one search alone can miss a far lower form. "], "members": [{"member": "HfF₄(-111)", "note": "[Hf with 2 Cl] → [vacancy] + HfF₂Cl₂. This slab ends otherwise than ZrF₄'s of the same face, with two terminal F on the site for one, so their difference isn't the element's.", "r²SCAN+rVV10": 2.89, "HSE06-D3(BJ)": 2.8, "rev-vdW-DF2": 2.3, "RPBE": 0.96, "ωB97M-V": 2.9}, {"member": "HfF₄(100)", "note": "[Hf with 2 Cl] → [vacancy] + HfF₂Cl₂.", "r²SCAN+rVV10": 3.41, "HSE06-D3(BJ)": 3.06, "rev-vdW-DF2": 2.46, "RPBE": 0.27, "ωB97M-V": 3.52}, {"member": "HfF₄(100) with one added HfF₄ unit", "note": "[Hf with 2 Cl] → [vacancy] + HfF₂Cl₂. It starts from a rebuilt surface, 0.09 eV below the prepared one in r²SCAN+rVV10, in which the Hf atom has 6 F as neighbours. HSE06-D3(BJ), rev-vdW-DF2 and above all RPBE put the prepared surface below the rebuilt one, which shifts their values wherever only one side is rebuilt. With 2 Cl, 1 of the surface's own F has gone to a new site, and that state's energy includes this, on which the methods can differ much.", "r²SCAN+rVV10": 1.96, "HSE06-D3(BJ)": 1.47, "rev-vdW-DF2": 1.15, "RPBE": -0.9, "ωB97M-V": 2.05}, {"member": "amorphous HfF₄", "note": "[Hf with 2 Cl] → [vacancy] + HfF₂Cl₂. Its own record lists a doubt.", "r²SCAN+rVV10": 2.93, "HSE06-D3(BJ)": 2.73, "rev-vdW-DF2": 2.17, "RPBE": 0.4, "ωB97M-V": 3.02}], "agreement": {"margin": 0.03, "all methods but RPBE": {"on_each_member's_sign": {"agree": 4, "disagree": 0}, "on_each_pair's_order": {"agree": 5, "disagree": 1}}, "all methods": {"on_each_member's_sign": {"agree": 3, "disagree": 1}, "on_each_pair's_order": {"agree": 3, "disagree": 3}}, "HSE06-D3(BJ) against r²SCAN+rVV10": {"on_each_member's_sign": {"agree": 4, "disagree": 0}, "on_each_pair's_order": {"agree": 5, "disagree": 1}, "mean_difference": -0.283, "mean_absolute_difference_as_percent_of_the_mean_size": 10.1, "mean_absolute_difference_in_changes_between_members_as_percent_of_their_mean_size": 30.8}, "rev-vdW-DF2 against r²SCAN+rVV10": {"on_each_member's_sign": {"agree": 4, "disagree": 0}, "on_each_pair's_order": {"agree": 5, "disagree": 1}, "mean_difference": -0.778, "mean_absolute_difference_as_percent_of_the_mean_size": 27.8, "mean_absolute_difference_in_changes_between_members_as_percent_of_their_mean_size": 25.7}, "ωB97M-V against r²SCAN+rVV10": {"on_each_member's_sign": {"agree": 4, "disagree": 0}, "on_each_pair's_order": {"agree": 6, "disagree": 0}, "mean_difference": 0.075, "mean_absolute_difference_as_percent_of_the_mean_size": 2.7, "mean_absolute_difference_in_changes_between_members_as_percent_of_their_mean_size": 6.8}, "RPBE against r²SCAN+rVV10": {"on_each_member's_sign": {"agree": 3, "disagree": 1}, "on_each_pair's_order": {"agree": 3, "disagree": 3}, "mean_difference": -2.62, "mean_absolute_difference_as_percent_of_the_mean_size": 93.5, "mean_absolute_difference_in_changes_between_members_as_percent_of_their_mean_size": 90.2}}}, {"quantity": "the energy of the whole removal from this site, in eV", "methods_and_checks": ["A model of a step in thermal atomic layer etching. Materials and reagents are varied systematically, so this pair needn't be a known or workable etch. Each value is the energy of its equation's right side less the left, so a large positive one is a very unfavourable step. What isn't in square brackets is a gas. Each gas is the one written molecule, though some would condense or form dimers, as those of Al and Ga do strongly. Plane-wave PAW DFT, with no zero-point terms. Learned potentials proposed the structures, r²SCAN+rVV10 converged them, and any other method is a single point on those. RPBE has no dispersion term, so can put a state that dispersion binds, as it does a large adsorbed molecule, far too high. This sort missed our check against the temperatures at which chlorosilanes and TiCl₄ begin to etch fluoride powders, which tests only an order. Over 17 cases, the energy of an atom's whole removal from one flat face in r²SCAN+rVV10 put 28 of 38 like pairs (74%) in the measured order, where the mark was 75% and chance gives 50%. Those cases rest on seven slabs, and no other ligand or sort of surface was tested. With two or more ligands on the atom, one search alone can miss a far lower form. "], "members": [{"member": "HfF₄(-111)", "note": "[surface] + 2 HCl → [vacancy] + HfF₂Cl₂ + 2 HF. This slab ends otherwise than ZrF₄'s of the same face, with two terminal F on the site for one, so their difference isn't the element's.", "r²SCAN+rVV10": 3.33, "HSE06-D3(BJ)": 3.04, "rev-vdW-DF2": 2.77, "RPBE": 1.59, "ωB97M-V": 3.31}, {"member": "HfF₄(100)", "note": "[surface] + 2 HCl → [vacancy] + HfF₂Cl₂ + 2 HF.", "r²SCAN+rVV10": 4.01, "HSE06-D3(BJ)": 3.48, "rev-vdW-DF2": 3.11, "RPBE": 1.24, "ωB97M-V": 4.05}, {"member": "HfF₄(100) with one added HfF₄ unit", "note": "[surface] + 2 HCl → [vacancy] + HfF₂Cl₂ + 2 HF. It starts from a rebuilt surface, 0.09 eV below the prepared one in r²SCAN+rVV10, in which the Hf atom has 6 F as neighbours. HSE06-D3(BJ), rev-vdW-DF2 and above all RPBE put the prepared surface below the rebuilt one, which shifts their values wherever only one side is rebuilt.", "r²SCAN+rVV10": 2.58, "HSE06-D3(BJ)": 1.85, "rev-vdW-DF2": 1.68, "ωB97M-V": 2.63}, {"member": "amorphous HfF₄", "note": "[surface] + 2 HCl → [vacancy] + HfF₂Cl₂ + 2 HF. Its own record lists a doubt.", "r²SCAN+rVV10": 3.36, "HSE06-D3(BJ)": 2.97, "rev-vdW-DF2": 2.65, "RPBE": 1.14, "ωB97M-V": 3.42}]}, {"quantity": "the energy to take up the last ligand from another reagent, in eV", "methods_and_checks": ["A model of a step in thermal atomic layer etching. Materials and reagents are varied systematically, so this pair needn't be a known or workable etch. Each value is the energy of its equation's right side less the left, so a large positive one is a very unfavourable step. What isn't in square brackets is a gas. Each gas is the one written molecule, though some would condense or form dimers, as those of Al and Ga do strongly. Plane-wave PAW DFT, with no zero-point terms. Learned potentials proposed the structures, r²SCAN+rVV10 converged them, and any other method is a single point on those. RPBE has no dispersion term, so can put a state that dispersion binds, as it does a large adsorbed molecule, far too high. This sort missed our check against the temperatures at which chlorosilanes and TiCl₄ begin to etch fluoride powders, which tests only an order. Over 17 cases, the energy of an atom's whole removal from one flat face in r²SCAN+rVV10 put 28 of 38 like pairs (74%) in the measured order, where the mark was 75% and chance gives 50%. Those cases rest on seven slabs, and no other ligand or sort of surface was tested. With two or more ligands on the atom, one search alone can miss a far lower form. "], "members": [{"member": "HfF₄(-111)", "note": "[Hf with 1 Cl] + SiCl₄ → [Hf with 2 Cl] + SiFCl₃. This slab ends otherwise than ZrF₄'s of the same face, with two terminal F on the site for one, so their difference isn't the element's.", "r²SCAN+rVV10": -0.32, "HSE06-D3(BJ)": -0.32, "rev-vdW-DF2": -0.25, "RPBE": -0.13, "ωB97M-V": -0.32}, {"member": "HfF₄(100)", "note": "[Hf with 1 Cl] + SiCl₄ → [Hf with 2 Cl] + SiFCl₃.", "r²SCAN+rVV10": -0.18, "HSE06-D3(BJ)": -0.17, "rev-vdW-DF2": -0.08, "RPBE": 0.15, "ωB97M-V": -0.21}, {"member": "HfF₄(100) with one added HfF₄ unit", "note": "[Hf with 1 Cl] + SiCl₄ → [Hf with 2 Cl] + SiFCl₃. It starts from a rebuilt surface, 0.09 eV below the prepared one in r²SCAN+rVV10, in which the Hf atom has 6 F as neighbours. HSE06-D3(BJ), rev-vdW-DF2 and above all RPBE put the prepared surface below the rebuilt one, which shifts their values wherever only one side is rebuilt. With 2 Cl, 1 of the surface's own F has gone to a new site, and that state's energy includes this, on which the methods can differ much.", "r²SCAN+rVV10": -0.15, "RPBE": -0.2, "ωB97M-V": -0.17}, {"member": "amorphous HfF₄", "note": "[Hf with 1 Cl] + SiCl₄ → [Hf with 2 Cl] + SiFCl₃. Its own record lists a doubt.", "RPBE": -0.05, "ωB97M-V": -0.3}]}, {"quantity": "the energy of the whole removal from this site by that reagent, in eV", "methods_and_checks": ["A model of a step in thermal atomic layer etching. Materials and reagents are varied systematically, so this pair needn't be a known or workable etch. Each value is the energy of its equation's right side less the left, so a large positive one is a very unfavourable step. What isn't in square brackets is a gas. Each gas is the one written molecule, though some would condense or form dimers, as those of Al and Ga do strongly. Plane-wave PAW DFT, with no zero-point terms. Learned potentials proposed the structures, r²SCAN+rVV10 converged them, and any other method is a single point on those. RPBE has no dispersion term, so can put a state that dispersion binds, as it does a large adsorbed molecule, far too high. This sort missed our check against the temperatures at which chlorosilanes and TiCl₄ begin to etch fluoride powders, which tests only an order. Over 17 cases, the energy of an atom's whole removal from one flat face in r²SCAN+rVV10 put 28 of 38 like pairs (74%) in the measured order, where the mark was 75% and chance gives 50%. Those cases rest on seven slabs, and no other ligand or sort of surface was tested. With two or more ligands on the atom, one search alone can miss a far lower form. "], "members": [{"member": "HfF₄(-111)", "note": "[surface] + 2 SiCl₄ → [vacancy] + HfF₂Cl₂ + 2 SiFCl₃. This slab ends otherwise than ZrF₄'s of the same face, with two terminal F on the site for one, so their difference isn't the element's.", "r²SCAN+rVV10": 2.24, "HSE06-D3(BJ)": 2.17, "rev-vdW-DF2": 1.81, "RPBE": 0.67, "ωB97M-V": 2.27}, {"member": "HfF₄(100)", "note": "[surface] + 2 SiCl₄ → [vacancy] + HfF₂Cl₂ + 2 SiFCl₃.", "r²SCAN+rVV10": 2.93, "HSE06-D3(BJ)": 2.61, "rev-vdW-DF2": 2.15, "RPBE": 0.31, "ωB97M-V": 3.01}, {"member": "HfF₄(100) with one added HfF₄ unit", "note": "[surface] + 2 SiCl₄ → [vacancy] + HfF₂Cl₂ + 2 SiFCl₃. It starts from a rebuilt surface, 0.09 eV below the prepared one in r²SCAN+rVV10, in which the Hf atom has 6 F as neighbours. HSE06-D3(BJ), rev-vdW-DF2 and above all RPBE put the prepared surface below the rebuilt one, which shifts their values wherever only one side is rebuilt.", "r²SCAN+rVV10": 1.49, "HSE06-D3(BJ)": 0.99, "ωB97M-V": 1.59}, {"member": "amorphous HfF₄", "note": "[surface] + 2 SiCl₄ → [vacancy] + HfF₂Cl₂ + 2 SiFCl₃. Its own record lists a doubt.", "r²SCAN+rVV10": 2.28, "HSE06-D3(BJ)": 2.1, "rev-vdW-DF2": 1.69, "ωB97M-V": 2.37}]}]}